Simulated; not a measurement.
{"formula": "MgTe", "space_group": "P6_3mc", "property": "second-order optical susceptibility", "method": {"name": "r²SCAN perturbation theory to third order, for the electrons at low frequency with the ions held, on the structure from r²SCAN+rVV10", "program": "The DFT code, with our own scripts for the figures over directions", "known_error": "In our tests on 17 crystals with gaps over 1.5 eV in r²SCAN, a main entry was typically 15% from the one measured with infrared light and at worst 3 times it, in NaNO₂, and small entries were far rougher."}, "notes": ["The response has local fields but no excitons, and keeps r²SCAN's own gap, which is about 3.2 eV on its k-mesh, though a mesh can miss the band edges.", "d is half of χ⁽²⁾, in Voigt's notation with x along a and z along c. Symmetry, and Kleinman's at low frequency, gives the entries that aren't listed, and all change sign in the inverted crystal.", "A powder's d is Kurtz and Perry's root mean square over orientations, which ignores phase matching. The largest d is a size, without its sign.", "Miller's ratio is the powder's d over the cube of the mean linear susceptibility.", "The values leave out spin–orbit coupling.", "The remaining notes are on the crystal's structure and ground state.", "The gap in r²SCAN+rVV10 is typically 20 to 30% too narrow, by our tests.", "With spin–orbit coupling a gap in r²SCAN+rVV10 is usually too narrow, so it needn't be nearer the real one than the gap without."], "caution": "Some of these results are doubtful; see the notes after them.", "values": {"powder_d_pm_per_V": 5.25, "largest_d_with_pump_and_harmonic_polarised_alike_pm_per_V": 9.35, "light_polarised_for_that_d": "along c", "d_pm_per_V": {"d33": 9.35, "d31": -4.9}, "refractive_indices_for_light_polarised": {"across c": 2.219, "along c": 2.241}, "miller_ratio_pm_per_V": 0.085}, "structure": {"cell": {"a": 4.559, "c": 7.426}, "sites": [["Mg", "2b", "1/3", "2/3", 0], ["Te", "2b", "1/3", "2/3", 0.3762]], "relaxed_in": "r²SCAN+rVV10", "starting_structure": "a measured one from the Crystallography Open Database"}, "ground_state": {"method": "r²SCAN+rVV10", "program": "dft", "energy_above_hull_meV_per_atom": 0, "magnetic_order": "none"}, "notes_on_the_results": {"notes": ["The k-points, the basis and the real-space grids leave an error of up to about 20% of the largest entry of χ⁽²⁾. That is the program's own bound, whose part from the k-points was 2 to 25 times the true error in our tests."]}, "run_times": {"this_property": ["r²SCAN DFPT Raman tensors and χ⁽²⁾ with their ground state, 2 runs (4 atoms, 600-point k-mesh for the field's response in a reduced basis): 3.6 min (75 k-points) and 6.4 min (48 k-points) on 16 vCPUs."]}}